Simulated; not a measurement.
{"formula": "BaBiO3", "space_group": "C2/m", "property": "refractive index and optical absorption", "method": {"name": "r²SCAN by independent particles, moved to HSE06's gap, without excitons, local fields, phonons or spin–orbit coupling", "program": "dft", "known_error": "In our tests on 54 crystals with direct gaps over 1.2 eV, it missed the refractive index measured below the gap by 3% on average, while Abbe numbers were about a quarter too high, and absorption near the edge was often only half the measured."}, "notes": ["Coordinates of k are in the reciprocal axes of the conventional cell."], "caution": "Some of these results are doubtful; see the notes after them.", "values": {"refractive_index_at_long_wavelengths": 2.72, "electronic_permittivity": 7.37, "refractive_index_at_589_nm": 1.88, "refractive_index_at_589_nm_by_polarisation": {"at 10° from c": 1.8, "along b": 1.98, "at 25° from a": 1.87}, "birefringence_at_long_wavelengths": 0.096, "birefringence_at_589_nm": 0.184, "abbe_number": null, "onset_of_direct_absorption_at_1_per_μm_eV": 1.77, "onset_above_band_gap_eV": 1.09, "onset_of_direct_absorption_at_10_per_μm_eV": 1.79, "direct_absorption_at_589_nm_per_μm": 56, "efficiency_of_an_ideal_solar_cell_0.5_μm_thick_by_direct_absorption_percent": 7.1}, "measured": ["Measured: electronic permittivity 5 (fit of reflectivity spectra).", "Measured: electronic permittivity 5.7."], "structure": {"cell": {"a": 10.641, "b": 6.15, "c": 6.207, "beta": 125.33}, "sites": [["Ba", "4i", 0.2489, 0, 0.7425], ["Bi", "2a", 0, 0, 0], ["Bi", "2d", 0, 0.5, 0.5], ["O", "4i", 0.2606, 0, 0.1886], ["O", "8j", 0.0396, 0.2577, 0.3011]], "relaxed_in": "r²SCAN", "starting_structure": "a measured one from the Crystallography Open Database"}, "ground_state": {"method": "r²SCAN", "program": "dft", "energy_above_hull_meV_per_atom": 0, "magnetic_order": "none"}, "notes_on_the_results": {"notes": ["Every transition is moved up by 0.50 eV, which makes the least direct gap 1.77 eV, as in HSE06. The band gap in HSE06 is 0.68 eV, and without phonons nothing is absorbed between the two.", "The transition across r²SCAN's least direct gap, at a point near k = (0, 0.16, 0.5), is allowed: its Kane energy 2|p|²/m is 2.6 eV, as a mean over polarisations.", "The polarisations' onsets lie close together: their spread, from where one reaches 1 per μm to where all do, is 0.05 eV.", "Up to 9 eV, the mean ε₂, smoothed, has peaks of 19 at 2.0 eV, 2.5 at 4.0 eV, 5.0 at 5.5 eV and 4.7 at 7.2 eV.", "Light of 589 nm lies above the direct gap, so the index there is the real part of a complex one, which we haven't tested and which can change fast with the wavelength. The mean index doesn't rise from 656 nm to 486, where it is 5.41 and 1.34, so it has no Abbe number.", "Sunlight (AM1.5G) offers 61.1 mA/cm² above the band gap of 0.68 eV, of which a film 500 nm thick on a mirror, with no reflection at its front, absorbs 20.4. With only the radiative loss of a perfect absorber with that gap, a film's efficiency would be 7.1%. That counts only direct absorption. With so indirect a gap a real film also absorbs with a phonon's help, as silicon does, and could be far more efficient.", "Spin–orbit coupling, which is left out, narrows the least direct gap by 0.07 eV, and may move the onsets by as much.", "The onsets share the error of HSE06's gap. In our tests on 27 semiconductors to which it gave under 1 eV, HSE06 missed the measured gap by 0.2 eV on average.", "The remaining notes are on the crystal's structure and ground state.", "In r²SCAN, a gap as narrow as this crystal's is often half the real one, or less."]}, "run_times": {"this_property": ["HSE06 single point with band energies (10 atoms, 105 k-points, bands at 7 k-points): 2.0 min on 16 vCPUs (Intel Xeon).", "r²SCAN single point with independent-particle optics, 2 runs (10 atoms, 192 k-points): 12 s (1 k-point for the optics, 24 empty bands) and 15 min (45 empty bands) on 4 vCPUs (AMD EPYC).", "Together these used 95 vCPU-minutes."]}}